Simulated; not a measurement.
{"material": "amorphous In₅₁Sn₂₄Si₁₄Ga₁₁ oxide", "family": "amorphous oxide semiconductors", "design": {"base": "In", "second": "Ga", "second_percent": 11, "third": "Sn", "third_percent": 24, "fourth": "Si", "fourth_percent": 14}, "nominal_atomic_percent": {"Ga": 4.09, "In": 18.96, "O": 62.83, "Si": 5.2, "Sn": 8.92}, "method": "One cell of this glass, which learned potentials quenched from the melt and DFT then relaxed. One cell's values scatter about the glass's. Springs kept the hot anions from pairing. So fast a quench leaves more disorder than a real glass has, and the composition may really crystallise or unmix. VASP then calculated the cells in r²SCAN+rVV10 at one k-point, without spin. A cell counts as relaxed if no force is over 0.15 eV/Å. A learned potential proposes how the ions follow a strain or a field, and directions in which it slides are pinned. That can leave one cell's modulus a fifth too high. The moduli are Voigt's averages, an upper bound. Neighbours are counted within 1.32 times the cation's usual distance to its three nearest anions, and their means are over the cations. The mean bond length averages each kind of bond's median. The formation energy is from the elements' crystals and molecules, whose runs had their own cutoff and k-meshes, with no correction. The electrons' responses are plain r²SCAN's. ε∞ is from our DFT code, by perturbation theory on a 3×3×3 mesh, with the cells as VASP had relaxed them. The ions' part of κ is VASP's, with Born charges from a finite field at one k-point. The spectrum is VASP's, of independent electrons on a 3×3×3 mesh, with the empty bands raised by HSE06's shift. Tauc's line is fitted where α is 30,000 to 200,000 per cm, and no gap is given where it ends well below the cells' lowest transitions. The index is at 633 nm, from our DFT code's ε∞, with that spectrum's dispersion.", "check_against_measurements": {"summary": "Against measurements on dense films and bulk glasses of oxides and oxynitrides, this method's mean error, and its root-mean-square error in a change, were: density 1% low and 5% (45 cases); Young's modulus 18% low and 21% (29 cases); index 1% high and 3% (34 cases); dielectric constant κ 3% low and 37% (76 cases); Tauc gap 13% low and 23% (31 cases, and 1 with no value). Over amorphous materials of all sorts, they were 1% high and 2% for 50 bond lengths, and 1% high and 13% for 53 coordination numbers. No formation energy or thermal conductivity was compared. Those cases had ε∞ from VASP's finite field at one k-point, so the index and κ with our DFT code's ε∞ haven't been compared with measurements.", "properties": {"density": {"bar": "met", "least_change_taken_as_resolved": "12%"}, "Young's modulus": {"bar": "missed, with an error in a change of 21% (23% among films), against a bar of 11% and 64% for predicting no change", "least_change_taken_as_resolved": "26%"}, "refractive index": {"bar": "missed, with an error in a change of 4.1% among films, against a bar of 3.5% and 19% for predicting no change", "least_change_taken_as_resolved": "7%"}, "dielectric constant κ": {"bar": "missed, with an error in a change of 37% (45% among films), against a bar of 15% and 90% for predicting no change", "least_change_taken_as_resolved": "57%"}, "mean bond length": {"bar": "missed, with an error in a change of 2.7% among films, against a bar of 2% and 22% for predicting no change", "least_change_taken_as_resolved": "4%"}, "mean coordination number": {"bar": "missed, with an error in a change of 13% (15% among films), against a bar of 10% and 69% for predicting no change", "least_change_taken_as_resolved": "17%"}}}, "atoms_in_the_cell": {"Ga": 4, "In": 20, "O": 64, "Si": 5, "Sn": 9}, "density_g_per_cm3": 6.196, "youngs_modulus_gpa": 112.193, "mean_coordination": 5.526, "mean_bond_length_angstrom": 2.068, "formation_energy_ev_per_atom": -1.964, "static_dielectric_constant": 13.436, "refractive_index": 2.044, "bulk_modulus_gpa": 97.581, "shear_modulus_gpa": 42.875, "electronic_dielectric_constant": 4.007, "hse06_gap_between_levels_at_gamma_ev": 2.527, "failures": [], "structure_from_the_learned_potential": {"cubic_cell_side_angstrom": 10.899, "positions_angstrom": {"Ga": [[8.99, 7.422, 5.772], [3.018, 6.297, 4.433], [1.446, 7.311, 2.148], [0.728, 1.27, 4.234]], "In": [[5.91, 6.034, 9.261], [2.927, 3.777, 9.134], [0.99, 9.825, 10.787], [5.12, 4.229, 6.234], [6.056, 7.419, 1.77], [6.202, 10.782, 2.772], [0.444, 5.806, 7.349], [0.608, 8.953, 5.149], [5.602, 1.266, 8.463], [8.166, 0.571, 5.652], [3.024, 7.253, 9.875], [0.053, 2.418, 0.174], [5.643, 4.038, 3.221], [0.032, 4.924, 3.289], [3.097, 9.78, 3.011], [6.35, 2.978, 0.263], [3.131, 8.678, 7.48], [3.358, 4.79, 1.214], [6.494, 8.958, 8.178], [3.35, 1.566, 0.592]], "O": [[1.149, 3.009, 3.699], [6.629, 10.795, 7.195], [9.408, 1.805, 1.699], [9.925, 9.13, 0.876], [4.354, 0.482, 3.797], [10.603, 7.634, 6.634], [10.755, 4.436, 0.89], [3.872, 4.03, 4.482], [7.289, 7.851, 6.374], [3.713, 0.383, 7.421], [4.616, 3.021, 1.592], [1.595, 6.372, 0.34], [10.417, 9.098, 9.207], [9.966, 0.54, 10.312], [6.803, 1.073, 1.081], [1.187, 10.51, 3.698], [10.141, 6.341, 9.934], [4.618, 8.03, 0.199], [6.462, 9.451, 0.984], [7.237, 2.153, 9.4], [10.61, 6.92, 2.578], [5.039, 5.674, 2.094], [8.327, 10.165, 2.613], [5.317, 10.243, 9.561], [7.489, 7.425, 9.178], [2.522, 9.247, 9.492], [9.91, 2.962, 9.16], [2.222, 5.682, 2.755], [9.522, 8.808, 4.563], [0.314, 3.68, 6.498], [9.392, 3.489, 3.776], [8.102, 7.223, 1.132], [4.843, 7.625, 8.347], [4.141, 10.604, 1.09], [4.503, 9.2, 5.983], [4.934, 8.692, 3.173], [1.259, 1.352, 8.139], [9.043, 5.152, 7.385], [2.207, 6.867, 7.916], [4.031, 5.354, 10.107], [7.591, 1.617, 3.832], [2.167, 7.981, 4.041], [7.229, 4.728, 10.32], [7.379, 3.584, 2.084], [6.296, 4.558, 7.855], [8.463, 2.619, 6.727], [9.421, 0.246, 7.663], [1.394, 0.835, 0.627], [1.028, 4.766, 9.222], [3.218, 3.87, 7.131], [8.086, 9.934, 9.753], [1.639, 9.994, 6.644], [2.02, 8.845, 1.439], [2.19, 3.315, 0.202], [7.28, 7.461, 3.572], [4.656, 6.473, 5.225], [1.53, 5.516, 5.261], [6.647, 10.202, 4.771], [2.123, 1.5, 5.638], [4.401, 2.333, 9.794], [10.256, 1.079, 5.453], [5.503, 2.078, 6.382], [9.455, 5.882, 4.786], [6.749, 4.439, 4.92]], "Si": [[9.503, 10.437, 9.081], [5.067, 9.623, 0.127], [0.386, 5.43, 10.589], [2.158, 0.596, 7.023], [8.426, 2.563, 2.804]], "Sn": [[2.117, 3.571, 5.45], [8.61, 4.282, 5.554], [10.398, 2.064, 7.374], [9.003, 7.874, 10.353], [8.09, 3.85, 8.677], [8.997, 8.238, 2.68], [5.878, 8.087, 4.911], [8.484, 0.022, 0.791], [5.017, 0.265, 5.707]]}}, "structure_relaxed_by_dft": {"cubic_cell_side_angstrom": 10.882, "positions_angstrom": {"Ga": [[8.973, 7.416, 5.765], [3.016, 6.296, 4.423], [1.442, 7.303, 2.138], [0.718, 1.272, 4.211]], "In": [[5.897, 6.027, 9.263], [2.915, 3.757, 9.118], [0.99, 9.808, 10.773], [5.112, 4.228, 6.228], [6.05, 7.402, 1.77], [6.184, 10.782, 2.762], [0.44, 5.803, 7.339], [0.603, 8.949, 5.138], [5.598, 1.266, 8.45], [8.16, 0.558, 5.635], [3.012, 7.236, 9.861], [0.052, 2.41, 0.178], [5.646, 4.025, 3.219], [0.037, 4.917, 3.29], [3.089, 9.767, 3.004], [6.338, 2.978, 0.26], [3.121, 8.66, 7.465], [3.356, 4.776, 1.219], [6.487, 8.945, 8.167], [3.345, 1.564, 0.604]], "O": [[1.158, 3.011, 3.674], [6.626, 10.779, 7.178], [9.403, 1.793, 1.705], [9.927, 9.105, 0.886], [4.333, 0.488, 3.79], [10.593, 7.635, 6.627], [10.73, 4.425, 0.897], [3.869, 4.024, 4.467], [7.27, 7.846, 6.373], [3.715, 0.391, 7.415], [4.614, 3.002, 1.605], [1.576, 6.368, 0.334], [10.395, 9.073, 9.19], [9.963, 0.541, 10.291], [6.802, 1.083, 1.076], [1.182, 10.491, 3.678], [10.114, 6.316, 9.902], [4.615, 8.005, 0.193], [6.46, 9.435, 0.982], [7.233, 2.148, 9.385], [10.59, 6.912, 2.585], [5.029, 5.666, 2.106], [8.316, 10.148, 2.61], [5.309, 10.227, 9.54], [7.477, 7.414, 9.169], [2.508, 9.235, 9.466], [9.896, 2.958, 9.152], [2.223, 5.675, 2.746], [9.498, 8.818, 4.56], [0.307, 3.671, 6.474], [9.385, 3.476, 3.782], [8.089, 7.204, 1.131], [4.836, 7.613, 8.333], [4.146, 10.588, 1.094], [4.473, 9.191, 5.957], [4.917, 8.666, 3.162], [1.264, 1.366, 8.132], [9.033, 5.154, 7.374], [2.203, 6.847, 7.903], [4.024, 5.332, 10.099], [7.564, 1.619, 3.827], [2.159, 7.977, 4.034], [7.228, 4.726, 10.313], [7.379, 3.59, 2.077], [6.29, 4.556, 7.85], [8.442, 2.611, 6.717], [9.407, 0.244, 7.644], [1.399, 0.827, 0.641], [1.028, 4.749, 9.204], [3.214, 3.858, 7.12], [8.068, 9.928, 9.747], [1.635, 9.987, 6.633], [2.039, 8.829, 1.422], [2.179, 3.313, 0.211], [7.27, 7.441, 3.575], [4.648, 6.464, 5.24], [1.516, 5.508, 5.246], [6.63, 10.183, 4.755], [2.119, 1.501, 5.625], [4.393, 2.323, 9.784], [10.235, 1.074, 5.437], [5.5, 2.084, 6.364], [9.444, 5.879, 4.77], [6.742, 4.45, 4.918]], "Si": [[9.486, 10.419, 9.063], [5.061, 9.603, 0.122], [0.377, 5.41, 10.569], [2.161, 0.602, 7.014], [8.417, 2.56, 2.801]], "Sn": [[2.118, 3.568, 5.436], [8.602, 4.277, 5.547], [10.377, 2.065, 7.363], [8.995, 7.855, 10.34], [8.081, 3.847, 8.664], [8.983, 8.22, 2.683], [5.863, 8.076, 4.904], [8.476, 0.02, 0.789], [5.006, 0.269, 5.694]]}}, "run_times": ["r²SCAN response to a field in our DFT code, 4 runs (97 to 102 atoms): 28 to 33 s each on one H100."]}